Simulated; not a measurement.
{"formula": "CsZnIn2Cl5", "space_group": "I4/mcm", "property": "Bader charges", "method": {"name": "r²SCAN+rVV10, with Bader's analysis of the density", "program": "our DFT code", "known_error": "In our tests on over 100 crystals, our DFT code's and VASP's mean charges of an element differed by 0.01 e in the median, and by about 0.3 e at most, in perchlorates, where our DFT code's match a calculation with all the electrons."}, "notes": ["Sites are numbered by element in the order of the structure's list, and are given only where an element's atoms differ by 0.05 e or more.", "A Bader charge is not an oxidation state: in a salt it's usually smaller, and in an alloy it also counts how the atoms share the space.", "Our own script averages the atoms' charges, and gives any maximum of the density on a bond between two like atoms of a non-metal or metalloid to those atoms.", "The remaining notes are on the crystal's structure and ground state.", "The gap of a halide in r²SCAN+rVV10 is typically 25 to 35% too narrow, by our tests."], "values": {"mean_charges_e": {"Cs": 0.86, "Zn": 1.15, "In": 0.81, "Cl": -0.73}, "charges_of_unlike_sites_e": {"Cl1": -0.78, "Cl2": -0.71}, "mean_basin_volumes_Å3": {"Cs": 34.6, "Zn": 12.3, "In": 28.8, "Cl": 30.6}}, "structure": {"cell": {"a": 8.456, "c": 14.399}, "sites": [["Cs", "4a", 0, 0, 0.25], ["Zn", "4b", 0, 0.5, 0.25], ["In", "8h", 0.1654, 0.6654, 0], ["Cl", "4c", 0, 0, 0], ["Cl", "16l", 0.1488, 0.6488, 0.3477]], "relaxed_in": "r²SCAN+rVV10", "starting_structure": "a calculated one from the Alexandria database"}, "ground_state": {"method": "r²SCAN+rVV10", "program": "our DFT code", "energy_above_hull_meV_per_atom": 9, "magnetic_order": "none"}, "run_times": {"this_property": ["Our DFT code, r²SCAN+rVV10 single point with Bader charges (18 atoms, 75 k-points): 44 s on 4 vCPUs (Intel Xeon)."]}}